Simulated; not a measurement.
{"formula": "Bi2ZnZrO6", "space_group": "R3", "property": "elastic stiffness", "method": {"name": "r²SCAN, from the stresses under strains of about 1% with the atoms relaxed, at 0 K", "program": "dft", "known_error": "In our tests of r²SCAN on semiconductors and insulators without moments, the bulk modulus was typically 6% from the measured one (167 crystals), and the shear modulus 4%, mostly too high (57)."}, "notes": ["The constants are the independent ones, in Voigt's notation, with x along a and y in the plane of a and b.", "The values leave out spin–orbit coupling.", "The remaining notes are on the crystal's structure and ground state.", "With spin–orbit coupling a gap in r²SCAN is usually too narrow, so it needn't be nearer the real one than the gap without."], "values": {"bulk_modulus_GPa": null, "shear_modulus_GPa": null, "young_modulus_GPa": null, "poisson_ratio": null, "elastically_stable": false, "elastic_constants_GPa": {"C11": 165, "C12": 100, "C13": 32.0, "C33": 113, "C44": 18.0, "C14": 30.0, "C15": 0.9}, "density_g_per_cm3": 8.06}, "structure": {"cell": {"a": 5.761, "c": 14.417}, "sites": [["Bi", "3a", 0, 0, 0], ["Bi", "3a", 0, 0, 0.4999], ["Zn", "3a", 0, 0, 0.2215], ["Zr", "3a", 0, 0, 0.7154], ["O", "9b", 0.0991, 0.3549, 0.7763], ["O", "9b", 0.0974, 0.7345, 0.2766]], "relaxed_in": "r²SCAN", "starting_structure": "a calculated one from the Alexandria database"}, "ground_state": {"method": "r²SCAN", "program": "dft", "energy_above_hull_meV_per_atom": 74, "magnetic_order": "none"}, "notes_on_the_results": {"notes": ["The crystal is mechanically unstable, and has no moduli: a strain in the proportions ε₁ = −0.4, ε₂ = 0.4, ε₄ = 1 lowers its energy.", "The remaining notes are on the crystal's structure and ground state.", "Without spin–orbit coupling, a wide gap in r²SCAN of an oxide of Bi is typically within about 10% of the measured edge of absorption."]}, "run_times": {"this_property": ["r²SCAN relaxation in a fixed cell for the elastic constants, 4 runs (10 atoms, 5×5×5 k-mesh, 6 steps): 17 to 21 s each on 16 vCPUs (AMD EPYC), summing to 75 s.", "r²SCAN relaxation in a fixed cell for the elastic constants (10 atoms, 5×5×5 k-mesh, 4 steps): 16 s on 4 vCPUs (AMD EPYC).", "Together these used 21 vCPU-minutes."]}}